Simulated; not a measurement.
{"formula": "TlIn(SeO4)2", "space_group": "C2/m", "property": "refractive index and optical absorption", "method": {"name": "r²SCAN by independent particles, moved to HSE06's gap, without excitons, local fields, phonons or spin–orbit coupling", "program": "dft", "known_error": "In our tests on 54 crystals with direct gaps over 1.2 eV, it missed the refractive index measured below the gap by 3% on average, while Abbe numbers were about a quarter too high, and absorption near the edge was often only half the measured."}, "notes": ["If p, d or f levels of Tl form a band edge, spin–orbit coupling mixes them, which can shrink the spread between polarisations.", "Coordinates of k are in the reciprocal axes of the conventional cell.", "The remaining notes are on the crystal's structure and ground state.", "The gap in r²SCAN is typically 20 to 30% too narrow, by our tests."], "values": {"refractive_index_at_long_wavelengths": 1.78, "electronic_permittivity": 3.18, "refractive_index_at_589_nm": 1.82, "refractive_index_at_589_nm_by_polarisation": {"nearly perpendicular to the bc plane": 1.8, "along b": 1.8, "at 10° from c": 1.86}, "birefringence_at_long_wavelengths": 0.056, "birefringence_at_589_nm": 0.06, "abbe_number": 34, "onset_of_direct_absorption_at_1_per_μm_eV": 4.54, "onset_above_band_gap_eV": 0.29, "onset_of_direct_absorption_at_10_per_μm_eV": 5.21, "direct_absorption_at_589_nm_per_μm": 0, "efficiency_of_an_ideal_solar_cell_0.5_μm_thick_by_direct_absorption_percent": 0.0}, "structure": {"cell": {"a": 8.516, "b": 5.597, "c": 8.379, "beta": 95.97}, "sites": [["Tl", "2a", 0, 0, 0], ["In", "2c", 0, 0, 0.5], ["Se", "4i", 0.3798, 0, 0.702], ["O", "4i", 0.2506, 0, 0.541], ["O", "4i", 0.3094, 0, 0.8736], ["O", "8j", 0.0062, 0.2608, 0.3105]], "relaxed_in": "r²SCAN", "starting_structure": "a calculated one, made by putting other elements into a structure from the Materials Project or the Crystallography Open Database and relaxing it with the learned potential PET-OMat"}, "ground_state": {"method": "r²SCAN", "program": "dft", "energy_above_hull_meV_per_atom": 0, "magnetic_order": "none"}, "notes_on_the_results": {"notes": ["Every transition is moved up by 0.82 eV, which makes the least direct gap 4.53 eV, as in HSE06. The band gap in HSE06 is 4.25 eV, and without phonons nothing is absorbed between the two.", "The transition across r²SCAN's least direct gap, at the zone-boundary point k = (0, 0, 0.5), is allowed: its Kane energy 2|p|²/m is 2.47 eV, as a mean over polarisations. That is summed over the 2 transitions within about 0.03 eV of the lowest.", "Some polarisation reaches 1 per μm at 4.53 eV, and at 4.95 eV all of them do, a spread of 0.42 eV. The first polarisation lies at 7° from c and the last at 19° from a, 84° apart.", "Up to 12 eV, the mean ε₂, smoothed by 0.1 eV, has 5 peaks, of which the lowest in energy and the most prominent are 2.4 at 6.4 eV, 3.7 at 7.8 eV, 3.8 at 10.0 eV and 3.3 at 11.3 eV.", "The onsets share the error of HSE06's gap. In our tests on crystals other than halides to which it gave 4 to 6 eV, HSE06 missed 14 measured band gaps by 0.4 eV on average, nearly always too narrow, and 28 edges of absorption by as much, either way."]}, "run_times": {"this_property": ["HSE06 single point with band energies (12 atoms, 30 k-points, bands at 5 k-points): 12 s on 16 vCPUs (AMD EPYC).", "r²SCAN single point with independent-particle optics (12 atoms, 96 k-points, 48-point k-mesh for the optics, 94 bands, k·p interpolation between the k-points): 28 s on 4 vCPUs (AMD EPYC).", "r²SCAN single point with independent-particle optics (12 atoms, 96 k-points, 1 k-point for the optics, 23 empty bands): 9 s on 4 vCPUs (AMD EPYC).", "Together these used 5.7 vCPU-minutes."]}}